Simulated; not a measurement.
{"formula": "Ti3TaN", "space_group": "C2/m", "property": "electric field gradients and quadrupole couplings", "method": {"name": "r²SCAN", "program": "dft", "known_error": "In our tests on 74 crystals, 83 quadrupole couplings of various elements lay typically 10% from the measured ones, and within 25% four times in five, though small ones can be far off."}, "notes": ["The gradients are for atoms at rest. Vzz is the tensor's principal value of largest size. A coupling is the size of eQVzz/h, for the isotope's tabulated quadrupole moment Q (Stone, IAEA, INDC(NDS)-0833, 2021). A site's number counts its element's sites in the structure's order.", "Spin–orbit coupling is left out, which can move the gradients at and beside Ta. In our tests it moved some heavy elements' by next to nothing, and Bi's in Bi₂Se₃ by over half."], "caution": "Some of these results are doubtful; see the notes after them.", "values": {"sites": {"Ti1": {"Vzz_1e21_V_per_m2": 4.72, "asymmetry": 0.59, "isotope": "49Ti", "quadrupole_coupling_size_MHz": 28.2, "highest_NQR_line_MHz": 5.82}, "Ti2": {"Vzz_1e21_V_per_m2": -2.85, "asymmetry": 0.37, "isotope": "49Ti", "quadrupole_coupling_size_MHz": 17.0, "highest_NQR_line_MHz": 3.6}, "Ti3": {"Vzz_1e21_V_per_m2": 5.33, "asymmetry": 0.78, "isotope": "49Ti", "quadrupole_coupling_size_MHz": 31.8, "highest_NQR_line_MHz": 6.38}, "Ta": {"Vzz_1e21_V_per_m2": -15.6, "asymmetry": 0.55, "isotope": "181Ta", "quadrupole_coupling_size_MHz": 1194, "highest_NQR_line_MHz": 248}, "N": {"Vzz_1e21_V_per_m2": -0.29, "asymmetry": 0.8, "Vzz_axis": "at 58° to its shortest bond (to Ti)", "isotope": "14N", "quadrupole_coupling_size_MHz": 0.144, "highest_NQR_line_MHz": 0.137}}}, "structure": {"cell": {"a": 9.691, "b": 4.137, "c": 8.114, "beta": 115.57}, "sites": [["Ti", "4i", 0.1108, 0, 0.1832], ["Ti", "4i", 0.1214, 0, 0.678], ["Ti", "4i", 0.3603, 0, 0.0619], ["Ta", "4i", 0.3634, 0, 0.5464], ["N", "4i", 0.1237, 0, 0.9366]], "relaxed_in": "r²SCAN", "starting_structure": "a calculated one from the Alexandria database"}, "ground_state": {"method": "r²SCAN", "program": "dft", "energy_above_hull_meV_per_atom": 82, "magnetic_order": "none"}, "notes_on_the_results": {"notes": ["By Löwdin's projections, N's p orbital along the axis of Vzz holds 1.43 electrons, and the two across it 1.42 each on average. These counts move charge from anions to cations, so they compare only between sites with like neighbours, and to about 0.03 electron. In our tests an imbalance of under 0.2 electron followed the gradient poorly.", "At Ti1, Ti2, Ti3 and Ta, a coarser mesh of k-points may change the gradient by up to a quarter, or by 0.04 × 10²¹ V/m² where it is small.", "Where the asymmetry is near 1, Vzz's sign and axis say little."]}, "run_times": {"this_property": ["r²SCAN single point with electric field gradients, 2 runs (10 atoms): 19 s (1,536 k-points) and 27 s (2,880 k-points) on 16 vCPUs (AMD EPYC).", "r²SCAN single point (10 atoms, 576 k-points): 15 s on 16 vCPUs (AMD EPYC).", "Together these used 16 vCPU-minutes."]}}